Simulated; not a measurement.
{"formula": "BaGeO3", "space_group": "C2/c", "property": "point defect", "of": {"defect": "La on Ba's site", "site": ["Ba", "8f", 0.0869, 0.2404, 0.4993]}, "method": {"name": "r²SCAN supercell at one k-point, searched from several starting structures in PBEsol, relaxed in VASP, given its energies by single points in our DFT code, corrected for its size, and set against HSE06's band edges", "program": "VASP 6.6.1 for the supercells' structures, with our DFT code for their energies, our DFT code for the band edges and the permittivity, and pydefect 0.10.1 for the correction", "known_error": "Twenty donors' levels were 0.15 eV from measured ones on average, but the seven deeper than 0.1 eV were 0.4 off and the worst 1.4; formation energies were 0.5 eV off for Schottky and Frenkel pairs, nearly all in halides, and a like calculation of neutral oxygen vacancies was 0.8 eV off. All those tests but the oxygen vacancies' had VASP's energies for the supercells, and not our DFT code's. The cells weren't relaxed again in our DFT code, which would usually change the energies only slightly."}, "notes": ["Charges from +1 to −1 were calculated, in a supercell of 90 atoms whose images lie 11.7 Å apart. There, at one mean-value k-point, away from Γ, VASP relaxed twelve defect structures with PBEsol, and then, with r²SCAN, the best at each charge that the defect held. A relaxation stops, often at its first step in the second functional, once it is predicted to gain under 4 meV more in the first or 8 meV in the second, and that gain is counted. One that runs out of steps may have up to 50 meV left. The size correction (after Kumagai and Oba) uses a static permittivity of 7.2 to 8.8 by axis. Of two sites it is on the one that is lowest at a charge of +1, by 0.01 eV in PBEsol. Its other charges were started only there, and on another site its levels may differ.", "The remaining notes are on the crystal's structure and ground state.", "The gap in r²SCAN is typically 20 to 30% too narrow, by our tests."], "caution": "Some of these results are doubtful; see the notes after them.", "values": {"host_band_gap_eV": 5.42, "stable_charges": null, "transition_levels": [{"charges": "+1/0", "above_valence_band_eV": null, "below_conduction_band_eV": null}, {"charges": "0/-1", "above_valence_band_eV": null, "below_conduction_band_eV": null}], "formation_energy_with_fermi_level_at_valence_band_top_eV": {"+1": -3.07, "0": null, "-1": 6.08}, "formation_energy_with_fermi_level_in_mid_gap_eV": -0.36, "growth_for_these_energies": {"favours_the_defect": "most", "chemical_potentials_from_elements_at_0_K_eV": {"La": -5.09, "Ba": -3.52}, "in_equilibrium_with": ["elemental Ge", "solid Ba₂GeO₄ from the Materials Project", "solid Ba₂La₂Ge₄O₁₃ (structure by analogy)"]}, "unpaired_electrons": {"+1": 0, "0": 1, "-1": 0}}, "structure": {"cell": {"a": 13.221, "b": 7.651, "c": 11.681, "beta": 111.69}, "sites": [["Ba", "4c", 0.25, 0.25, 0], ["Ba", "8f", 0.0869, 0.2404, 0.4993], ["Ge", "4e", 0, 0.8319, 0.25], ["Ge", "8f", 0.1243, 0.4577, 0.2468], ["O", "4e", 0, 0.3635, 0.25], ["O", "8f", 0.0479, 0.069, 0.8919], ["O", "8f", 0.1093, 0.3078, 0.7484], ["O", "8f", 0.1253, 0.409, 0.1037], ["O", "8f", 0.2212, 0.4085, 0.3885]], "relaxed_in": "r²SCAN", "starting_structure": "a calculated one from the Alexandria database"}, "ground_state": {"method": "r²SCAN", "program": "our DFT code", "energy_above_hull_meV_per_atom": 0, "magnetic_order": "none"}, "notes_on_the_results": {"notes": ["Aligned by the mean electrostatic potential, HSE06's valence-band top lies 0.79 eV below r²SCAN's, and its conduction-band bottom 0.38 eV above r²SCAN's, whose gap is 4.25 eV with the supercell's settings. Unless it is said below, a deep level stays put while those edges move, so its depth changes by that edge's shift.", "The formation energies and levels are from single points in our DFT code with r²SCAN, at the same k-point, on the structures that VASP relaxed: the perfect cell's and the defect's at charges of +1, 0 and −1, and also as the trapped electron distorts it. The elements' energies are our DFT code's too, as the chemical potentials are. The structures, the spins, the orbitals that decide which states count and the relaxation that follows a capture are VASP's. So are r²SCAN's own gap and band edges above.", "The charges' crossing (+1/−1) lies 4.57 eV above the valence-band top.", "At a charge of +1, it has 8 O at 2.43 to 2.76 Å, where Ba had 8 O at 2.64 to 2.91 Å. At a charge of −1, it has 8 O at 2.12 to 2.86 Å, where Ba had 8 O at 2.64 to 2.91 Å, and one O atom has moved 1.2 Å off its site. At a charge of 0 the defect has the localised electron. 35% of its orbital is on one Ge, with 49% in all on two O nearby. The Ge's 4 bonds to O, of 1.73 to 1.82 Å, lengthen by between 0.08 and 0.18 Å. The Ge moves 0.33 Å relative to those neighbours.", "The following capture's numbers are only for information, and aren't settled, since the energy of one of its two charges isn't. At a charge of 0 the defect can capture a hole from the valence-band top, which frees 4.43 eV. The atoms then move, by 4.1 amu^½ Å in mass-weighted distance, and give 2.17 eV to phonons, so the emission peaks at 2.26 eV. Of that relaxation, 0.33 eV is the correction for the cell's size, mostly for the ions' polarisation beyond it. The motion and its forces are only those within the cell. By the forces that set off that motion, the phonons' mean energy is 52 meV, and so the Huang–Rhys factor is 42. That makes the band 0.79 eV wide at half its height in the cold, and 0.90 eV at 300 K. The two states' parabolas cross 0.59 eV up, which is the classical barrier to capture without light. Any error in HSE06's gap passes into these energies.", "Where La has a partly filled d or f shell, its levels are less sure, since r²SCAN misplaces such a shell. At a charge of −1 the extra electrons spread widely from each of the search's usual starting structures that settled in PBEsol, whose conduction band lies too low. So four distorted starting structures were relaxed again at a k-point where that band lies 0.49 eV higher. The lowest structure that kept those electrons localised was relaxed in r²SCAN at the usual k-point, and kept them there too.", "At a charge of 0 the electron is loosely trapped. In our tests such ones came out up to 1.1 eV deeper than in HSE06, so that charge's energy and levels aren't settled.", "These numbers aren't settled, and are only for information. The charges that came out stable are +1, 0 and −1. With the Fermi level at the valence-band top, the formation energy came out at 1.36 eV at a charge of 0. A localised carrier's energy is from an orbital of the distorted cell without it, and moves with its band edge from r²SCAN to HSE06. Counted from the valence-band top, the runs put the level (+1/0) at 4.43 eV and the level (0/−1) at 4.72 eV.", "O₂ is taken as no richer than at 1000 K and 1 bar, and all else is at 0 K. With the Fermi level less than 3.07 eV above the valence-band top its energy is below zero, so it would form until it had pushed the Fermi level back.", "Only the nearest neighbours are listed, so longer bonds may be left out. HSE06 often makes so wide a gap too narrow, by a few tenths of an eV or, in the widest, by over 2 eV, so levels may lie further from one edge or both than is given, and one just inside the true gap may be missed. The edges' error also passes into the formation energies of charged states, and of those with a shallow or localised carrier."]}, "run_times": {"this_property": ["Our DFT code, r²SCAN single point (30 atoms, 18 k-points): 13 s on 4 vCPUs (AMD EPYC).", "Our DFT code, HSE06 single point with band energies (30 atoms, 15 k-points, bands at 1 k-point): 3.1 min on 16 vCPUs (AMD EPYC).", "Our DFT code, r²SCAN single point with band energies (30 atoms, 42 k-points, bands at 4 k-points): 9 s on 16 vCPUs (AMD EPYC).", "Our DFT code, r²SCAN DFPT Γ-point phonons, permittivity and Born charges with their ground state (30 atoms, 18 k-points, further k-points of its own for the field's response): 1.8 min on 16 vCPUs (AMD EPYC).", "pydefect, finite-size charge corrections, 21 runs: 2 to 4 s each on 4 vCPUs (AMD EPYC), summing to 57 s.", "Our DFT code, r²SCAN single point, 5 runs (90 atoms, 1 k-point): from 52 s to 2.5 min (both of those: charged cell) on 4 vCPUs (Intel Xeon), summing to 7.3 min.", "Our DFT code, r²SCAN single point with band energies (30 atoms, 42 k-points, bands at 13 k-points): 52 s on 4 vCPUs (Intel Xeon).", "Its runs, timed or not, include those on the perfect crystal, and any on an element, but not those behind its hull of competing phases."]}}